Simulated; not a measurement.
{"formula": "C3H7ClFN", "space_group": "P2_1/c", "property": "band gap", "method": {"name": "HSE06, without phonons or spin–orbit coupling, but for the values that name the coupling", "program": "dft", "known_error": "In our tests on crystals of molecules or rare-gas atoms, HSE06's gap was 2 to 4.6 eV narrower than our G₀W₀'s and 3.8 narrower than one measured band gap, though 0.3 above one edge of absorption."}, "notes": ["HSE06's band edges were sought on its k-mesh, at points where the ground state's bands lie at or near their edges, and where its own levels pointed to a narrower gap. So a place that symmetry doesn't fix is usually taken from those bands, and is only rough.", "Coordinates of k are in the reciprocal axes of the conventional cell."], "values": {"band_gap_eV": 6.95, "gap_type": "indirect, but nearly direct", "valence_top_at": "zone-boundary point k = (0.5, 0, 0)", "conduction_bottom_at": "near k = (0.37, 0.24, −0.24)", "least_direct_gap_eV": 6.97, "least_direct_gap_at": "near k = (0.36, 0.01, −0.14)", "band_gap_with_spin_orbit_eV": 6.95}, "structure": {"cell": {"a": 6.721, "b": 7.573, "c": 10.569, "beta": 121.37}, "sites": [["C", "4e", 0.0067, 0.1457, 0.1539], ["C", "4e", 0.0965, 0.701, 0.9552], ["C", "4e", 0.2389, 0.5685, 0.4164], ["H", "4e", 0.0646, 0.7064, 0.0459], ["H", "4e", 0.0638, 0.5694, 0.9079], ["H", "4e", 0.1447, 0.0665, 0.1576], ["H", "4e", 0.2726, 0.4551, 0.4885], ["H", "4e", 0.3004, 0.5453, 0.3404], ["H", "4e", 0.4265, 0.6898, 0.9679], ["H", "4e", 0.4402, 0.7151, 0.6206], ["N", "4e", 0.3398, 0.7347, 0.5066], ["Cl", "4e", 0.456, 0.3898, 0.1723], ["F", "4e", 0.09, 0.2019, 0.2993]], "relaxed_in": "r²SCAN+rVV10", "starting_structure": "a measured one from the Crystallography Open Database"}, "ground_state": {"method": "r²SCAN+rVV10", "program": "dft", "energy_above_hull_meV_per_atom": 226, "band_gap_eV": 5.99, "magnetic_order": "none"}, "notes_on_the_results": {"notes": ["Spin–orbit coupling doesn't change the gap in r²SCAN on this structure, and so is taken not to change HSE06's.", "The remaining notes are on the crystal's structure and ground state.", "Its volume ends 7% smaller and its cell's b ends 9% shorter than in the measured structure from which it began. The calculation leaves out thermal and zero-point expansion."]}, "run_times": {"this_property": ["HSE06 single point with band energies (52 atoms, 12 k-points, bands at 9 k-points): 26 s on 16 vCPUs (AMD EPYC).", "r²SCAN single point, 2 runs (52 atoms): 7 s (24 k-points) and 10 s (90 k-points) on 16 vCPUs (AMD EPYC).", "r²SCAN single point with band energies, 3 runs (52 atoms, 24 k-points): from 14 s (bands at 66 k-points) to 17 s (bands at 75 k-points) on 16 vCPUs (AMD EPYC), summing to 45 s.", "r²SCAN+SOC single point with band energies (52 atoms, 24 k-points, with a search for the band edges over many further k-points): 26 s on 16 vCPUs (AMD EPYC).", "Together these used 30 vCPU-minutes.", "Of these, the runs added for a study of the band edges with spin–orbit coupling (methods run: r²SCAN, r²SCAN+SOC) used 23 vCPU-minutes.", "A calculation may also rest on runs that weren't added for it."]}}